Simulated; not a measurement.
{"formula": "PdPtS2", "space_group": "Pmmm", "property": "Bader charges", "method": {"name": "r²SCAN, with Bader's analysis of the density", "program": "our DFT code", "known_error": "In our tests on over 100 crystals, our DFT code's and VASP's mean charges of an element differed by 0.01 e in the median, and by about 0.3 e at most, in perchlorates, where our DFT code's match a calculation with all the electrons."}, "notes": ["A Bader charge is not an oxidation state: in a salt it's usually smaller, and in an alloy it also counts how the atoms share the space.", "Our own script averages the atoms' charges, and gives any maximum of the density on a bond between two like atoms of a non-metal or metalloid to those atoms.", "The values leave out spin–orbit coupling.", "The remaining notes are on the crystal's structure and ground state.", "The ground state's two gaps alone don't show whether spin–orbit coupling has inverted the bands."], "caution": "The crystal's structure or ground state is in some doubt; see the notes after the results.", "values": {"mean_charges_e": {"Pd": 0.39, "Pt": 0.32, "S": -0.36}, "mean_basin_volumes_Å3": {"Pd": 18.8, "Pt": 20.5, "S": 17.9}}, "structure": {"cell": {"a": 3.497, "b": 3.496, "c": 6.142}, "sites": [["Pd", "1a", 0, 0, 0], ["Pt", "1h", 0.5, 0.5, 0.5], ["S", "2s", 0.5, 0, 0.2523]], "relaxed_in": "r²SCAN", "starting_structure": "a calculated one from the Open Quantum Materials Database"}, "ground_state": {"method": "r²SCAN", "program": "our DFT code", "energy_above_hull_meV_per_atom": 3, "magnetic_order": "none"}, "notes_on_the_results": {"notes": ["The remaining notes are on the crystal's structure and ground state.", "In r²SCAN, a gap as narrow as this crystal's is often half the real one, or less."]}, "run_times": {"this_property": ["Our DFT code, r²SCAN single point with Bader charges (4 atoms, 486 k-points): 8 s on 4 vCPUs (AMD EPYC)."]}}